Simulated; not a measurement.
{"formula": "Na2PdH6", "space_group": "Fm-3m", "property": "spin–orbit splittings at the band edges", "method": {"name": "r²SCAN with spin–orbit coupling", "program": "dft", "known_error": "In our tests on 11 semiconductors with no atom heavier than tellurium, r²SCAN's split-off energies were typically 5% under the measured ones (in Carrier and Wei, arXiv:cond-mat/0403409), while its gaps are usually too narrow, and its spin splittings have had only one test against measurement (Sakano et al., arXiv:1205.3005)."}, "notes": ["The bands, and so the gap, were made self-consistent with spin–orbit coupling, with no atom moved.", "The crystal has an inversion, which with time reversal keeps every level twofold, so no band's spins are split.", "The remaining notes are on the crystal's structure and ground state.", "The gap in r²SCAN is typically 20 to 30% too narrow, by our tests."], "structure": {"cell": {"a": 7.268}, "sites": [["Na", "8c", 0.25, 0.25, 0.25], ["Pd", "4a", 0, 0, 0], ["H", "24e", 0.2233, 0, 0]], "relaxed_in": "r²SCAN", "starting_structure": "a calculated one from the Alexandria database"}, "values": {"r²SCAN_gap_without_the_coupling_eV": 3.24, "r²SCAN_gap_with_the_coupling_eV": 3.23, "valence_top_at": "L", "conduction_bottom_at": "X", "valence_spin_splitting_meV": 0, "valence_spin_splitting_coefficient_α_eV_Å": 0, "conduction_spin_splitting_meV": 0, "conduction_spin_splitting_coefficient_α_eV_Å": 0}, "ground_state": {"method": "r²SCAN", "program": "dft", "energy_above_hull_meV_per_atom": 0, "magnetic_order": "none"}, "notes_on_the_results": {"notes": ["Without the coupling, neither edge is a threefold level that lies clear of the other bands, so no split-off energy is given."]}, "run_times": {"this_property": ["r²SCAN+SOC single point with band energies (9 atoms, 5×5×5 k-mesh, with a search for the band edges over many further k-points): 3 s on 16 vCPUs (AMD EPYC)."]}}